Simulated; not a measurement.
{"material": "amorphous Hf₇₅Si₁₃Ge₁₂ oxide", "family": "optical oxide films and glasses", "design": {"base": "Hf", "second": "Si", "second_percent": 13, "third": "Ge", "third_percent": 12, "fourth": null, "fourth_percent": 0}, "nominal_atomic_percent": {"Ge": 4.0, "Hf": 25.0, "O": 66.67, "Si": 4.33}, "method": "The learned potential PET-MAD-S 1.6 cooled 6 melts of about 100 atoms (starting temperature 4200 to 4400 K) at 93 to 97 K/ps, with its pressure corrected to DFT's, to 45% of their starting temperature, and then to 300 K in a few ps. r²SCAN+rVV10 then relaxed each glass's atoms and volume at 0 K. Springs kept the hot anions from pairing. So fast a quench leaves more disorder than a real glass has, and the composition may really crystallise or unmix. VASP then calculated the cells in r²SCAN+rVV10 at one k-point, without spin. A learned potential proposes how the ions follow a strain or a field, and directions in which it slides are pinned. That can leave one cell's modulus a fifth too high. The moduli are Voigt's averages, an upper bound. Neighbours are counted within 1.32 times the cation's usual distance to its three nearest anions, and their means are over the cations. The mean bond length averages each kind of bond's median. The formation energy is from the elements' crystals and molecules, with no correction. The electrons' responses are plain r²SCAN's. The spectrum is of independent electrons on a finer mesh, with the empty bands raised by HSE06's shift. Tauc's line is fitted where α is 30,000 to 200,000 per cm, and no gap is given where it ends well below the cells' lowest transitions. The index is at 633 nm, from ε∞ in a finite field, with that spectrum's dispersion.", "check_against_measurements": {"summary": "Against measurements on dense films and bulk glasses of oxides and oxynitrides, this method's mean error, and its root-mean-square error in a change, were: density 1% low and 5% (45 cases); Young's modulus 18% low and 21% (29 cases); index 1% high and 3% (34 cases); dielectric constant κ 3% low and 37% (76 cases); Tauc gap 13% low and 23% (31 cases, and 1 with no value). Over amorphous materials of all sorts, they were 1% high and 2% for 50 bond lengths, and 1% high and 13% for 53 coordination numbers. No formation energy or thermal conductivity was compared.", "properties": {"density": {"bar": "met", "least_change_taken_as_resolved": "12%"}, "Young's modulus": {"bar": "missed, with an error in a change of 21% (23% among films), against a bar of 11% and 64% for predicting no change", "least_change_taken_as_resolved": "26%"}, "refractive index": {"bar": "missed, with an error in a change of 4.1% among films, against a bar of 3.5% and 19% for predicting no change", "least_change_taken_as_resolved": "7%"}, "dielectric constant κ": {"bar": "missed, with an error in a change of 37% (45% among films), against a bar of 15% and 90% for predicting no change", "least_change_taken_as_resolved": "57%"}, "Tauc gap": {"bar": "missed, with an error in a change of 23%, against a bar of 9% and 39% for predicting no change", "least_change_taken_as_resolved": "26%"}, "mean bond length": {"bar": "missed, with an error in a change of 2.7% among films, against a bar of 2% and 22% for predicting no change", "least_change_taken_as_resolved": "4%"}, "mean coordination number": {"bar": "missed, with an error in a change of 13% (15% among films), against a bar of 10% and 69% for predicting no change", "least_change_taken_as_resolved": "17%"}}}, "density_g_per_cm3": {"mean": 7.766, "standard_error": 0.096, "cells": 6}, "youngs_modulus_gpa": {"mean": 132.959, "standard_error": 3.789, "cells": 6}, "refractive_index": {"mean": 1.961, "standard_error": 0.014, "cells": 4}, "static_dielectric_constant": {"mean": 13.641, "standard_error": 0.703, "cells": 4}, "tauc_gap_ev": {"mean": 5.531, "standard_error": 0.045, "cells": 4}, "mean_coordination": {"mean": 5.785, "standard_error": 0.068, "cells": 6}, "mean_bond_length_angstrom": {"mean": 2.029, "standard_error": 0.006, "cells": 6}, "formation_energy_ev_per_atom": {"mean": -3.369, "standard_error": 0.004, "cells": 6}, "neighbours": {"Ge": {"O": {"number": 4.458, "median_distance_angstrom": 1.781}}, "Hf": {"O": {"number": 6.293, "median_distance_angstrom": 2.101}}, "O": {"Ge": {"number": 0.268, "median_distance_angstrom": 1.781}, "Hf": {"number": 2.36, "median_distance_angstrom": 2.101}, "Si": {"number": 0.265, "median_distance_angstrom": 1.636}}, "Si": {"O": {"number": 4.077, "median_distance_angstrom": 1.636}}}, "spectrum": {"note": "Near and below the gap it includes the defect states that so fast a quench leaves.", "photon_energy_ev": [4.5, 5.0, 5.5, 6.0, 6.5, 7.0, 7.5, 8.0, 8.5], "epsilon_2": [0.0, 0.0, 0.029, 0.247, 0.899, 1.969, 3.281, 4.121, 4.539]}, "notes_on_the_results": {"remarks": ["HSE06's highest filled and lowest empty levels at Γ, which may be a defect's, lie 5.25, 5.37, 5.39, 5.24 eV apart in the cells. It puts the six levels on each side of the gap 1.15 eV further apart, on average, than r²SCAN does.", "Tauc's line is fitted to the cells' mean r²SCAN spectrum of independent electrons, raised by that much, where α is 30,000 to 200,000 cm⁻¹. α first reaches 10,000 cm⁻¹ at 5.70 eV and 100,000 cm⁻¹ at 6.45 eV.", "The cells' own indices are 1.937, 1.983, 1.986, 1.935, and those cells' mean density is 7.737 g/cm³."]}, "run_times": ["melt and quench on the learned potential PET-MAD-S 1.6, 6 runs (99 to 102 atoms): 4,817 to 18,138 s each on 4 vCPUs (AMD EPYC, Intel Xeon).", "r²SCAN+rVV10 relaxation in VASP, 6 runs (99 to 102 atoms): 517 to 1,425 s each on 16 vCPUs (AMD EPYC, Intel Xeon).", "r²SCAN response to a field in VASP, 4 runs (99 to 102 atoms): 1,043 to 2,814 s each on 16 vCPUs (AMD EPYC, Intel Xeon).", "r²SCAN+rVV10 force constants in VASP, 4 runs (99 to 102 atoms): 965 to 1,401 s each on 16 vCPUs (AMD EPYC, Intel Xeon).", "r²SCAN+rVV10 elastic constants in VASP, 6 runs (99 to 102 atoms): 1,525 to 2,377 s each on 16 vCPUs (AMD EPYC, Intel Xeon).", "HSE06 levels in VASP, 4 runs (99 to 102 atoms): 199 to 307 s each on 16 vCPUs (AMD EPYC, Intel Xeon).", "r²SCAN optical spectrum in VASP, 4 runs (99 to 102 atoms): 556 to 785 s each on 16 vCPUs (AMD EPYC, Intel Xeon)."]}